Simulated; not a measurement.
{"material": "BaZrO₃/PbHfO₃ on BaZrO₃(001)", "family": "junctions of perovskite oxides", "design": {"substrate": "BaZrO3", "face": "001", "first": "BaZrO3", "second": "PbHfO3"}, "junction": "BaZrO₃/PbHfO₃ on BaZrO₃(001)", "structure": "perovskite", "substrate": "BaZrO₃", "face": "(001)", "method": {"program": "dft", "version": "0.2.0 for most permittivities and relaxations of superlattices", "settings": "PAW at 520 eV. Each layer is relaxed in r²SCAN as a strained bulk crystal. Its band edges are those of a dielectric-dependent hybrid, which is PBE0 with its share of exact exchange set once to the inverse of the layer's electronic permittivity in r²SCAN. r²SCAN adds the shifts from a finer k-mesh and from spin–orbit coupling. The potentials at the atoms of an r²SCAN superlattice line up the two layers, whose middles are held while the interfaces relax, and the barriers are the mean of its two interfaces'."}, "check_against_measurements": {"summary": "The barrier for holes was compared with five measured junctions (Schafranek et al., 2011; Treske et al., 2015; Baniecki et al., 2017; Kim et al., 2019; Hoffmann et al., 2026), which are too few for a verdict. Two of the five are photoemission values that their authors think 0.3 and 0.4 eV too small, and two more junctions were left out since laboratories disagree. Its mean error was 0.58 eV in a value, more than the measured values' mean size of 0.34 eV, and 0.43 eV in a change between two junctions, which beats predicting no change (0.73 eV) only through one of the five. Two barriers calculated as 1.1 eV were measured as 0.16 and 0.30 eV, and one calculated as −0.54 eV as 0.15 eV. HSE06, which hadn't been chosen beforehand, did better on the same five, with 0.37 eV in a value and 0.16 eV in a change. The barrier for electrons did worse than predicting no change, with a mean error of 1.2 eV on six junctions, whose values were derived from valence offsets and gaps, or from tunnelling fits that their authors call underestimates (Kim et al., 2017 and 2019; Cho et al., 2021). Alloys and the gaps are unchecked.", "properties": {"barrier for holes": {"bar": "missed, with too few cases, an error in a change of 0.43 eV, against a bar of 0.35 and 0.73 for predicting no change, and an error in a value of 0.58 eV, against a bar of 0.17", "least_change_taken_as_resolved": "0.75 eV"}}, "failed": {"barrier for electrons": "an error in a change of 0.83 eV, against a bar of 0.13 and 0.27 for predicting no change"}}, "warnings": "An alloy is one small ordered cell, the interfaces are undoped, and the atoms don't vibrate. Whether a layer could be grown, or would relax its strain, separate or take another structure, is untested. Each bulk layer keeps a centre of inversion, so a ferroelectric is calculated unpolarised. The superlattice's free planes can polarise. In five junctions with a titanate, barring their moves in the plane changed the r²SCAN line-up by up to 0.05 eV. Relaxed in the DFT code's r²SCAN, eleven alloys' lattice constants lay from 0.1% below to 0.8% above the interpolated ones, so an alloy's strains can be out by that much. Two B cations in equal amounts are in rock-salt order, whose gap may be far from a random alloy's. The layers share an AO plane at one interface and a BO₂ plane at the other, and the barriers are the mean of the two. Those planes leave no charge even where the cations' valences differ, so any electron gas is left out.", "definitions": "The barrier for electrons is the second layer's conduction edge less the first's, and that for holes is the first's valence edge less the second's. Of the four methods, the last is the result, and the only one that the check against measurements speaks of. The substrate only sets the lattice in the plane. Strain is positive under tension, against a lattice that in an alloy is interpolated linearly between calculated ones.", "barriers_from_the_first_layer_into_the_second_eV": {"r²SCAN": {"electrons": -0.745, "holes": -0.419}, "HSE06": {"electrons": -0.86, "holes": -0.698}, "dielectric-dependent hybrid": {"electrons": -0.988, "holes": -0.91}, "that hybrid with spin–orbit coupling": {"electrons": -1.298, "holes": -0.893}}, "calculated_alignment": "straddling (type I)", "layers": [{"material": "BaZrO₃", "is_an_ordered_model_of_an_alloy": false, "strains_along_the_cell_vectors_in_the_plane_percent": [0.0, 0.0], "principal_strains_in_the_plane_percent": [0.0, 0.0], "strain_along_the_growth_percent": 0.01, "mean_bonds_A": {"Zr–O": 2.103}, "mean_B_O_B_angles_degrees": {"in the plane": 179.7, "across the plane": 179.6}, "electronic_permittivity_r2scan": 4.48, "share_of_exact_exchange": 0.223, "orbitals_of_the_edges_r2scan": {"valence": {"O 2p": 1.0}, "conduction": {"Zr 4d": 1.0}}, "gap_eV": {"r²SCAN": 3.732, "HSE06": 4.691, "dielectric-dependent hybrid": 5.195, "that hybrid with spin–orbit coupling": 5.163}, "structure_before_relaxing_A": {"symbols": ["O", "O", "O", "O", "O", "O", "O", "O", "O", "O", "O", "O", "Zr", "Zr", "Zr", "Zr", "Ba", "Ba", "Ba", "Ba"], "cell": [[5.947, 0.0, 0.0], [0.0, 5.947, 0.0], [0.0, 0.0, 8.41]], "positions": [[1.338075, 1.635425, -0.210258], [4.311575, 1.338075, 0.210258], [1.635425, 4.608925, -0.210258], [4.608925, 4.311575, 0.210258], [0.297338, 0.0, 2.1025], [2.676162, 2.9735, 2.1025], [1.338075, 1.635425, 4.415258], [4.311575, 1.338075, 3.994742], [1.635425, 4.608925, 4.415258], [4.608925, 4.311575, 3.994742], [-0.297338, 0.0, 6.3075], [3.270838, 2.9735, 6.3075], [0.0, 0.0, 0.0], [2.9735, 2.9735, 0.0], [0.0, 0.0, 4.205], [2.9735, 2.9735, 4.205], [2.9735, 0.0, 2.1025], [0.0, 2.9735, 2.1025], [2.9735, 0.0, 6.3075], [0.0, 2.9735, 6.3075]]}, "structure_after_relaxing_A": {"symbols": ["O", "O", "O", "O", "O", "O", "O", "O", "O", "O", "O", "O", "Zr", "Zr", "Zr", "Zr", "Ba", "Ba", "Ba", "Ba"], "cell": [[5.947, 0.0, 0.0], [0.0, 5.947, 0.0], [0.0, 0.0, 8.410526]], "positions": [[1.486929, 1.486549, 8.405404], [4.460429, 1.486951, 0.005122], [1.486571, 4.460049, 8.405404], [4.460071, 4.460451, 0.005122], [0.007461, -0.000198, 2.102632], [2.966039, 2.973302, 2.102632], [1.486929, 1.486549, 4.210385], [4.460429, 1.486951, 4.200141], [1.486571, 4.460049, 4.210385], [4.460071, 4.460451, 4.200141], [5.939539, 0.000198, 6.307895], [2.980961, 2.973698, 6.307895], [-0.0, -0.0, 0.0], [2.9735, 2.9735, 0.0], [-0.0, -0.0, 4.205263], [2.9735, 2.9735, 4.205263], [2.973296, -0.000427, 2.102632], [0.000204, 2.973073, 2.102632], [2.973704, 0.000427, 6.307895], [-0.000204, 2.973927, 6.307895]]}}, {"material": "PbHfO₃", "is_an_ordered_model_of_an_alloy": false, "strains_along_the_cell_vectors_in_the_plane_percent": [2.29, 2.29], "principal_strains_in_the_plane_percent": [2.29, 2.29], "strain_along_the_growth_percent": -1.77, "mean_bonds_A": {"Hf–O": 2.107}, "mean_B_O_B_angles_degrees": {"in the plane": 161.7, "across the plane": 157.1}, "electronic_permittivity_r2scan": 5.73, "share_of_exact_exchange": 0.175, "orbitals_of_the_edges_r2scan": {"valence": {"O 2p": 0.778, "Pb 6s": 0.207, "Pb 6p": 0.011}, "conduction": {"O 2s": 0.141, "O 2p": 0.025, "Hf 5s": 0.009, "Hf 5d": 0.04, "Pb 6p": 0.781}}, "gap_eV": {"r²SCAN": 2.568, "HSE06": 3.134, "dielectric-dependent hybrid": 3.297, "that hybrid with spin–orbit coupling": 2.972}, "structure_before_relaxing_A": {"symbols": ["O", "O", "O", "O", "O", "O", "O", "O", "O", "O", "O", "O", "Hf", "Hf", "Hf", "Hf", "Pb", "Pb", "Pb", "Pb"], "cell": [[5.947, 0.0, 0.0], [0.0, 5.947, 0.0], [0.0, 0.0, 8.111174]], "positions": [[1.338075, 1.635425, -0.202785], [4.311575, 1.338075, 0.202785], [1.635425, 4.608925, -0.202785], [4.608925, 4.311575, 0.202785], [0.297341, 0.0, 2.027794], [2.676159, 2.9735, 2.027794], [1.338075, 1.635425, 4.258372], [4.311575, 1.338075, 3.852802], [1.635425, 4.608925, 4.258372], [4.608925, 4.311575, 3.852802], [-0.297341, 0.0, 6.083381], [3.270841, 2.9735, 6.083381], [0.0, 0.0, 0.0], [2.9735, 2.9735, 0.0], [0.0, 0.0, 4.055587], [2.9735, 2.9735, 4.055587], [2.9735, 0.0, 2.027794], [0.0, 2.9735, 2.027794], [2.9735, 0.0, 6.083381], [0.0, 2.9735, 6.083381]]}, "structure_after_relaxing_A": {"symbols": ["O", "O", "O", "O", "O", "O", "O", "O", "O", "O", "O", "O", "Hf", "Hf", "Hf", "Hf", "Pb", "Pb", "Pb", "Pb"], "cell": [[5.947, 0.0, 0.0], [0.0, 5.947, 0.0], [0.0, 0.0, 8.076344]], "positions": [[1.485871, 1.487544, 7.737944], [4.459371, 1.485956, 0.338399], [1.487629, 4.461044, 7.737944], [4.461129, 4.459456, 0.338399], [0.409633, -0.003141, 2.019086], [2.563867, 2.970359, 2.019086], [1.485871, 1.487544, 4.376571], [4.459371, 1.485956, 3.699772], [1.487629, 4.461044, 4.376571], [4.461129, 4.459456, 3.699772], [5.537367, 0.003141, 6.057258], [3.383133, 2.976641, 6.057258], [0.0, -0.0, 0.0], [2.9735, 2.9735, 0.0], [0.0, -0.0, 4.038172], [2.9735, 2.9735, 4.038172], [3.10117, 0.005411, 2.019086], [-0.12767, 2.978911, 2.019086], [2.84583, -0.005411, 6.057258], [0.12767, 2.968089, 6.057258]]}}], "superlattice": {"thicknesses_A": {"BaZrO₃": 23.1, "PbHfO₃": 26.2}, "atoms_held": [1, 3, 6, 8, 11, 14, 17, 20, 23, 26, 29, 31, 34, 36, 39, 42, 45, 48, 51, 53, 56, 59, 63, 66, 70, 73, 76, 79, 82, 85, 89, 92, 95, 98, 102, 105, 108, 111, 115, 118], "structure_before_relaxing_A": {"symbols": ["O", "O", "O", "O", "O", "O", "O", "O", "O", "O", "O", "O", "O", "O", "O", "O", "O", "O", "O", "O", "O", "O", "O", "O", "O", "O", "O", "O", "O", "O", "O", "O", "O", "Zr", "Zr", "Zr", "Zr", "Zr", "Zr", "Zr", "Zr", "Zr", "Zr", "Zr", "Ba", "Ba", "Ba", "Ba", "Ba", "Ba", "Ba", "Ba", "Ba", "Ba", "Ba", "O", "O", "O", "O", "O", "O", "O", "O", "O", "O", "O", "O", "O", "O", "O", "O", "O", "O", "O", "O", "O", "O", "O", "O", "O", "O", "O", "O", "O", "O", "O", "O", "O", "O", "O", "O", "O", "O", "O", "Hf", "Hf", "Hf", "Hf", "Hf", "Hf", "Hf", "Hf", "Hf", "Hf", "Hf", "Hf", "Hf", "Pb", "Pb", "Pb", "Pb", "Pb", "Pb", "Pb", "Pb", "Pb", "Pb", "Pb", "Pb", "Pb"], "cell": [[5.947, 0.0, 0.0], [0.0, 5.947, 0.0], [0.0, 0.0, 49.377064]], "positions": [[1.486929, 1.486549, 49.371942], [1.486929, 1.486549, 8.405404], [1.486929, 1.486549, 16.81593], [4.460429, 1.486951, 8.415648], [4.460429, 1.486951, 16.826174], [1.486571, 4.460049, 49.371942], [1.486571, 4.460049, 8.405404], [1.486571, 4.460049, 16.81593], [4.460071, 4.460451, 8.415648], [4.460071, 4.460451, 16.826174], [0.007461, 5.946802, 2.102632], [0.007461, 5.946802, 10.513158], [0.007461, 5.946802, 18.923684], [2.966039, 2.973302, 2.102632], [2.966039, 2.973302, 10.513158], [2.966039, 2.973302, 18.923684], [1.486929, 1.486549, 4.210385], [1.486929, 1.486549, 12.620911], [1.486929, 1.486549, 21.031437], [4.460429, 1.486951, 4.200141], [4.460429, 1.486951, 12.610667], [4.460429, 1.486951, 21.021193], [1.486571, 4.460049, 4.210385], [1.486571, 4.460049, 12.620911], [1.486571, 4.460049, 21.031437], [4.460071, 4.460451, 4.200141], [4.460071, 4.460451, 12.610667], [4.460071, 4.460451, 21.021193], [5.939539, 0.000198, 6.307895], [5.939539, 0.000198, 14.718421], [2.980961, 2.973698, 6.307895], [2.980961, 2.973698, 14.718421], [2.980961, 2.973698, 23.128947], [-0.0, -0.0, -0.0], [-0.0, -0.0, 8.410526], [-0.0, -0.0, 16.821052], [2.9735, 2.9735, 8.410526], [2.9735, 2.9735, 16.821052], [-0.0, -0.0, 4.205263], [-0.0, -0.0, 12.615789], [-0.0, -0.0, 21.026315], [2.9735, 2.9735, 4.205263], [2.9735, 2.9735, 12.615789], [2.9735, 2.9735, 21.026315], [2.973296, 5.946573, 2.102632], [2.973296, 5.946573, 10.513158], [2.973296, 5.946573, 18.923684], [0.000204, 2.973073, 2.102632], [0.000204, 2.973073, 10.513158], [0.000204, 2.973073, 18.923684], [2.973704, 0.000427, 6.307895], [2.973704, 0.000427, 14.718421], [5.946796, 2.973927, 6.307895], [5.946796, 2.973927, 14.718421], [5.946796, 2.973927, 23.128947], [1.485871, 1.487544, 24.809633], [1.485871, 1.487544, 32.885977], [1.485871, 1.487544, 40.962321], [4.459371, 1.485956, 25.486432], [4.459371, 1.485956, 33.562776], [4.459371, 1.485956, 41.63912], [4.459371, 1.485956, 0.338399], [1.487629, 4.461044, 24.809633], [1.487629, 4.461044, 32.885977], [1.487629, 4.461044, 40.962321], [4.461129, 4.459456, 25.486432], [4.461129, 4.459456, 33.562776], [4.461129, 4.459456, 41.63912], [4.461129, 4.459456, 0.338399], [0.409633, 5.943859, 27.167119], [0.409633, 5.943859, 35.243463], [0.409633, 5.943859, 43.319807], [2.563867, 2.970359, 27.167119], [2.563867, 2.970359, 35.243463], [2.563867, 2.970359, 43.319807], [1.485871, 1.487544, 29.524604], [1.485871, 1.487544, 37.600948], [1.485871, 1.487544, 45.677292], [4.459371, 1.485956, 28.847805], [4.459371, 1.485956, 36.924149], [4.459371, 1.485956, 45.000493], [1.487629, 4.461044, 29.524604], [1.487629, 4.461044, 37.600948], [1.487629, 4.461044, 45.677292], [4.461129, 4.459456, 28.847805], [4.461129, 4.459456, 36.924149], [4.461129, 4.459456, 45.000493], [5.537367, 0.003141, 23.128947], [5.537367, 0.003141, 31.205291], [5.537367, 0.003141, 39.281635], [5.537367, 0.003141, 47.357979], [3.383133, 2.976641, 31.205291], [3.383133, 2.976641, 39.281635], [3.383133, 2.976641, 47.357979], [-0.0, -0.0, 25.148033], [-0.0, -0.0, 33.224377], [-0.0, -0.0, 41.300721], [2.9735, 2.9735, 25.148033], [2.9735, 2.9735, 33.224377], [2.9735, 2.9735, 41.300721], [2.9735, 2.9735, 0.0], [-0.0, -0.0, 29.186205], [-0.0, -0.0, 37.262549], [-0.0, -0.0, 45.338893], [2.9735, 2.9735, 29.186205], [2.9735, 2.9735, 37.262549], [2.9735, 2.9735, 45.338893], [3.10117, 0.005411, 27.167119], [3.10117, 0.005411, 35.243463], [3.10117, 0.005411, 43.319807], [5.81933, 2.978911, 27.167119], [5.81933, 2.978911, 35.243463], [5.81933, 2.978911, 43.319807], [2.84583, 5.941589, 23.128947], [2.84583, 5.941589, 31.205291], [2.84583, 5.941589, 39.281635], [2.84583, 5.941589, 47.357979], [0.12767, 2.968089, 31.205291], [0.12767, 2.968089, 39.281635], [0.12767, 2.968089, 47.357979]]}, "structure_after_relaxing_A": {"symbols": ["O", "O", "O", "O", "O", "O", "O", "O", "O", "O", "O", "O", "O", "O", "O", "O", "O", "O", "O", "O", "O", "O", "O", "O", "O", "O", "O", "O", "O", "O", "O", "O", "O", "Zr", "Zr", "Zr", "Zr", "Zr", "Zr", "Zr", "Zr", "Zr", "Zr", "Zr", "Ba", "Ba", "Ba", "Ba", "Ba", "Ba", "Ba", "Ba", "Ba", "Ba", "Ba", "O", "O", "O", "O", "O", "O", "O", "O", "O", "O", "O", "O", "O", "O", "O", "O", "O", "O", "O", "O", "O", "O", "O", "O", "O", "O", "O", "O", "O", "O", "O", "O", "O", "O", "O", "O", "O", "O", "O", "Hf", "Hf", "Hf", "Hf", "Hf", "Hf", "Hf", "Hf", "Hf", "Hf", "Hf", "Hf", "Hf", "Pb", "Pb", "Pb", "Pb", "Pb", "Pb", "Pb", "Pb", "Pb", "Pb", "Pb", "Pb", "Pb"], "cell": [[5.947, 0.0, 0.0], [0.0, 5.947, 0.0], [0.0, 0.0, 49.377064]], "positions": [[1.526625, 1.45001, 49.468373], [1.486929, 1.486549, 8.405404], [1.468595, 1.508155, 16.775893], [4.460429, 1.486951, 8.415648], [4.441436, 1.469167, 16.835676], [1.348386, 4.348912, 49.39399], [1.486571, 4.460049, 8.405404], [1.508865, 4.483273, 16.780569], [4.460071, 4.460451, 8.415648], [4.481984, 4.441667, 16.849991], [0.02942, 5.885874, 2.140337], [0.007461, 5.946802, 10.513158], [0.097757, 5.958318, 18.906637], [2.909802, 3.029736, 2.13597], [2.966039, 2.973302, 10.513158], [2.895988, 2.950645, 18.908672], [1.4533, 1.519099, 4.23411], [1.486929, 1.486549, 12.620911], [1.579241, 1.400939, 21.086914], [4.428065, 1.457865, 4.192893], [4.460429, 1.486951, 12.610667], [4.541894, 1.546076, 20.877298], [1.512559, 4.489324, 4.281099], [1.486571, 4.460049, 12.620911], [1.43086, 4.383758, 21.022441], [4.485366, 4.433921, 4.237259], [4.460071, 4.460451, 12.610667], [4.464809, 4.45936, 20.917733], [5.926109, 0.014605, 6.323022], [5.939539, 0.000198, 14.718421], [2.989464, 2.95807, 6.321514], [2.980961, 2.973698, 14.718421], [3.102853, 2.791879, 23.083576], [0.035917, 0.041754, 0.069762], [0.0, 0.0, 8.410526], [0.003233, 0.004861, 16.809428], [2.9735, 2.9735, 8.410526], [2.966944, 2.978246, 16.809656], [0.004195, 0.001358, 4.234342], [0.0, 0.0, 12.615789], [-0.049703, 0.005853, 20.987379], [2.9735, 2.976516, 4.230996], [2.9735, 2.9735, 12.615789], [2.973393, 3.017009, 20.991312], [2.99226, 5.935233, 2.141728], [2.973296, 5.946573, 10.513158], [2.950835, 5.973482, 18.914722], [0.023286, 2.996694, 2.137324], [0.000204, 2.973073, 10.513158], [-0.001958, 2.982931, 18.891873], [2.975821, 0.002063, 6.321488], [2.973704, 0.000427, 14.718421], [5.947001, 2.975202, 6.320819], [5.946796, 2.973927, 14.718421], [5.899407, 2.985578, 23.063178], [1.669396, 1.352157, 24.978537], [1.485871, 1.487544, 32.885977], [1.48863, 1.463028, 41.007448], [4.614368, 1.591791, 25.304636], [4.459371, 1.485956, 33.562776], [4.439815, 1.484019, 41.566138], [4.488857, 1.539346, 0.182898], [1.441646, 4.403353, 25.00523], [1.487629, 4.461044, 32.885977], [1.38505, 4.392831, 40.998954], [4.462246, 4.476634, 25.205869], [4.461129, 4.459456, 33.562776], [4.338404, 4.543323, 41.534468], [4.299041, 4.571881, 0.108454], [0.376823, 6.14513, 27.163124], [0.409633, 5.943859, 35.243463], [0.126822, 5.736522, 43.328081], [2.787894, 2.757863, 27.162351], [2.563867, 2.970359, 35.243463], [2.605809, 3.13427, 43.322938], [1.589809, 1.435683, 29.465391], [1.485871, 1.487544, 37.600948], [1.53065, 1.449272, 45.480862], [4.597481, 1.579333, 28.928745], [4.459371, 1.485956, 36.924149], [4.506034, 1.540156, 45.206527], [1.510244, 4.472535, 29.431857], [1.487629, 4.461044, 37.600948], [1.240272, 4.290588, 45.462315], [4.482752, 4.453633, 28.951185], [4.461129, 4.459456, 36.924149], [4.240533, 4.611017, 45.237587], [6.011296, 0.063359, 23.086992], [5.62388, 0.18187, 31.193535], [5.537367, 0.003141, 39.281635], [5.685664, -0.176899, 47.376317], [3.404963, 2.872868, 31.209627], [3.383133, 2.976641, 39.281635], [2.891494, 3.165068, 47.379553], [-0.044883, -0.032187, 25.140357], [0.0, 0.0, 33.224377], [-0.0158, 0.040872, 41.265036], [2.944475, 3.079459, 25.127786], [2.9735, 2.9735, 33.224377], [3.028903, 2.943371, 41.280981], [3.021945, 2.936127, 0.080263], [-0.054269, -0.073386, 29.184592], [0.0, 0.0, 37.262549], [0.074657, 0.09922, 45.352734], [2.974593, 3.038334, 29.218577], [2.9735, 2.9735, 37.262549], [3.02879, 2.900155, 45.322956], [2.778521, 0.326714, 27.079771], [3.10117, 0.005411, 35.243463], [3.255429, -0.154671, 43.302869], [5.733468, 2.753375, 27.179654], [5.81933, 2.978911, 35.243463], [6.163976, 3.272208, 43.413795], [2.652079, 6.241813, 23.068592], [2.761788, 6.02277, 31.196021], [2.84583, 5.941589, 39.281635], [3.292442, 5.646346, 47.395099], [0.004031, 2.739439, 31.139669], [0.12767, 2.968089, 39.281635], [0.369499, 3.196902, 47.39145]]}}, "run_times": ["r²SCAN relaxation of a strained layer in the DFT code, 4 runs (20 atoms): 74 to 126 s each on 16 vCPUs (AMD EPYC, Intel Xeon).", "r²SCAN bands and permittivity of a strained layer in the DFT code, 2 runs (20 atoms): 113 to 209 s each on 16 vCPUs (AMD EPYC, Intel Xeon).", "r²SCAN, HSE06, dielectric-dependent hybrid and spin–orbit levels of a strained layer in the DFT code, 2 runs (20 atoms): 157 to 166 s each on 16 vCPUs (AMD EPYC).", "r²SCAN relaxation of the superlattice (120 atoms): 971 s on 16 vCPUs (Intel Xeon)."]}